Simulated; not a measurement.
{"formula": "SrYCu2O5", "space_group": "P4/mmm", "property": "altermagnetism and spin splitting", "method": {"name": "r²SCAN", "program": "dft", "known_error": "Its classing of a given order agreed with a second analysis for all 137 antiferromagnets in our tests, so it is as sure as the calculated order and structure."}, "notes": ["The remaining notes are on the crystal's structure and ground state.", "r²SCAN can choose the wrong magnetic order, or give one to a crystal that really has none."], "caution": "The crystal's structure or ground state is in some doubt; see the notes after the results.", "structure": {"cell": {"a": 3.814, "c": 7.358}, "sites": [["Sr", "1a", 0, 0, 0], ["Y", "1b", 0, 0, 0.5], ["Cu", "2h", 0.5, 0.5, 0.2673], ["O", "1c", 0.5, 0.5, 0], ["O", "4i", 0, 0.5, 0.3064]], "relaxed_in": "r²SCAN", "starting_structure": "a calculated one from the Alexandria database"}, "values": {"is_altermagnet": false, "largest_spin_moment_within_a_sphere_μB": 0.64}, "ground_state": {"method": "r²SCAN", "program": "dft", "energy_above_hull_meV_per_atom": 43, "magnetic_order": "antiferromagnetic"}, "notes_on_the_results": {"notes": ["In the calculated order, spins are opposed in all of the Cu–Cu pairs at 3.42 Å and in all at 3.81 Å. The real crystal's pattern can be another.", "It isn't an altermagnet, since a translation takes one spin's atoms to the other's, which makes the two spins' bands the same at every k-point. None of the orders that were searched is one.", "The remaining notes are on the crystal's structure and ground state.", "The Cu ions lie on a symmetry axis and, by a rough count from the net moment, may have their d level partly filled, and no run started from a Jahn–Teller distortion that alternates from ion to ion. So r²SCAN could have missed a gap that needs such a distortion, or an order of the orbitals or charges.", "Without a U, the gap in r²SCAN of a compound with moments on an open d shell can be several times too narrow."]}}